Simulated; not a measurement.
{"formula": "KCr(SO4)2", "space_group": "P-3", "property": "phonon spectrum", "method": {"name": "harmonic phonons by finite displacements in r²SCAN+U", "program": "The DFT code for the forces and phonopy 4.13 for the interpolation, with our own scripts for the force constants and sums", "known_error": "In our tests of r²SCAN on magnetic insulators, mostly with a U, the highest optical frequency at Γ, without any longitudinal shift, was typically 1% from the measured one and at worst 35% (17 crystals), and the entropy, which lacks the spins' part, up to 22% too low (4)."}, "notes": ["The force constants are from frozen waves at 4 distinct wavevectors, on a superlattice that is at least 9 Å across.", "The LO–TO splitting is from Born charges and ε∞ found by perturbation theory with PBEsol+U, on the crystal as relaxed in PBEsol+U, with a U of 2.8 eV on Cr, so the longitudinal modes and the highest frequency are less sure than the rest.", "On a superlattice under 10 Å across the displacements may be off by 5% or more, since it has few of the long waves on which they rest.", "The sums over the modes are given whether or not the crystal survives to each temperature, and leave out anharmonicity, thermal expansion and the spins' part.", "An instability between the calculated wavevectors could be missed, as could a weak one to a uniform strain.", "The Debye temperature is that of a Debye spectrum with the same mean frequency, and can lie far from the usual one, which rests on the sound waves.", "The dispersion's lines are in the reciprocal axes of the conventional cell, and run from Γ up to the wave that doubles the primitive cell. A point with * is interpolated, which is least sure for the lowest branches, and can make a real mode imaginary. At ζ = 0 the longitudinal modes have their shift for that direction. On a superlattice under 10 Å across, a low mode with * can be off by half or more, as one was in our test of HfVGe.", "The remaining notes are on the crystal's structure and ground state.", "In our tests on oxides, the gap in r²SCAN with a U missed measured ones by 0.5 eV on average, and was about as often too wide as too narrow.", "r²SCAN+U can choose the wrong magnetic order, or give one to a crystal that really has none."], "caution": "The crystal's structure or ground state is in some doubt; see the notes after the results.", "structure": {"cell": {"a": 4.769, "c": 8.029}, "sites": [["K", "1a", 0, 0, 0], ["Cr", "1b", 0, 0, 0.5], ["S", "2d", "1/3", "2/3", 0.2898], ["O", "2d", "1/3", "2/3", 0.1093], ["O", "6g", 0.0594, 0.3561, 0.352]], "relaxed_in": "r²SCAN+U (U = 1 eV on Cr)", "starting_structure": "a calculated one from the Open Quantum Materials Database"}, "values": {"has_imaginary_modes": false, "highest_frequency_cm-1": 1284, "optical_frequencies_at_gamma_cm-1": [91, 91, 98, 115, 115, 148, 148, 200, 211, 211, 251, 323, 323, 334, 445, 456, 456, 459, 459, 566, 577, 645, 645, 658, 658, 1020, 1028, 1028, 1035, 1056, 1056, 1199, 1283], "frequencies_at_zone_boundary_cm-1": {"A": [43, 43, 47, 78, 78, 119, 119, 121, 150, 150, 202, 206, 206, 254, 325, 325, 334, 456, 456, 458, 458, 459, 577, 581, 645, 645, 658, 658, 1028, 1028, 1033, 1035, 1056, 1056, 1283, 1284], "M": [65, 88, 96, 117, 125, 127, 135, 158, 161, 165, 212, 221, 228, 240, 306, 310, 313, 416, 439, 456, 457, 470, 564, 570, 645, 659, 670, 677, 1019, 1022, 1045, 1061, 1062, 1190, 1219, 1225], "L": [79, 82, 92, 118, 119, 127, 138, 150, 163, 172, 215, 220, 229, 238, 304, 312, 314, 413, 440, 453, 457, 475, 564, 569, 645, 657, 670, 677, 1018, 1022, 1045, 1061, 1062, 1184, 1215, 1233]}, "dispersion_cm-1": {"(ζ, 0, 0)": {"ζ = 0": [0, 0, 0, 91, 97, 98, 115, 115, 148, 153, 200, 211, 211, 251, 323, 334, 370, 445, 456, 459, 459, 470, 566, 577, 645, 645, 658, 667, 1020, 1028, 1035, 1056, 1056, 1170, 1199, 1284], "ζ = 1/4*": [59, 66, 84, 98, 106, 123, 126, 138, 155, 160, 188, 210, 221, 257, 293, 325, 377, 406, 449, 459, 460, 469, 561, 575, 642, 655, 668, 672, 1014, 1024, 1040, 1056, 1068, 1181, 1203, 1260], "ζ = 1/2": [65, 88, 96, 117, 125, 127, 135, 158, 161, 165, 212, 221, 228, 240, 306, 310, 313, 416, 439, 456, 457, 470, 564, 570, 645, 659, 670, 677, 1019, 1022, 1045, 1061, 1062, 1190, 1219, 1225]}, "(ζ, ζ, 0)": {"ζ = 0": [0, 0, 0, 91, 97, 98, 115, 115, 148, 153, 200, 211, 211, 251, 323, 334, 370, 445, 456, 459, 459, 470, 566, 577, 645, 645, 658, 667, 1020, 1028, 1035, 1056, 1056, 1170, 1199, 1284], "ζ = 1/3*": [59, 101, 109, 109, 137, 137, 151, 151, 176, 190, 200, 200, 240, 240, 243, 315, 381, 381, 446, 451, 451, 464, 567, 567, 646, 667, 670, 670, 1017, 1017, 1050, 1071, 1071, 1184, 1218, 1218], "ζ = 1/2": [65, 88, 96, 117, 125, 127, 135, 158, 161, 165, 212, 221, 228, 240, 306, 310, 313, 416, 439, 456, 457, 470, 564, 570, 645, 659, 670, 677, 1019, 1022, 1045, 1061, 1062, 1190, 1219, 1225]}, "(0, 0, ζ)": {"ζ = 0": [0, 0, 0, 91, 91, 115, 115, 134, 148, 148, 200, 211, 211, 253, 323, 323, 334, 456, 456, 458, 459, 459, 577, 578, 645, 645, 658, 658, 1028, 1028, 1032, 1035, 1056, 1056, 1278, 1284], "ζ = 1/4*": [28, 28, 31, 85, 85, 117, 117, 128, 149, 149, 201, 209, 209, 254, 324, 324, 334, 456, 456, 458, 459, 459, 577, 580, 645, 645, 658, 658, 1028, 1028, 1032, 1035, 1056, 1056, 1280, 1284], "ζ = 1/2": [43, 43, 47, 78, 78, 119, 119, 121, 150, 150, 202, 206, 206, 254, 325, 325, 334, 456, 456, 458, 458, 459, 577, 581, 645, 645, 658, 658, 1028, 1028, 1033, 1035, 1056, 1056, 1283, 1284]}}, "density_of_states": {"bin_width_cm-1": 100, "percent_of_modes": [9, 21, 11, 7, 13, 6, 11, 0, 0, 0, 14, 3, 6]}, "mean_frequency_cm-1": 497, "mean_frequency_by_element_cm-1": {"K": 101, "Cr": 315, "S": 689, "O": 521}, "debye_temperature_of_the_mean_frequency_K": 953, "widest_gap_cm-1": 333, "branch_groups": [{"branches": 22, "range_cm-1": [0, 475], "kinetic_energy_percent": {"O": 64, "K": 14, "Cr": 13}}, {"branches": 2, "range_cm-1": [561, 581], "kinetic_energy_percent": {"O": 79, "S": 21}}, {"branches": 4, "range_cm-1": [640, 681], "kinetic_energy_percent": {"O": 71, "S": 25}}, {"branches": 6, "range_cm-1": [1014, 1190], "kinetic_energy_percent": {"O": 72, "S": 27}}, {"branches": 2, "range_cm-1": [1199, 1284], "kinetic_energy_percent": {"O": 57, "S": 43}}], "zero_point_energy_meV_per_atom": 92.4, "vibrational_free_energy_meV_per_atom": {"50 K": 92, "100 K": 90, "200 K": 81, "298 K": 66, "600 K": -12, "1000 K": -166}, "vibrational_entropy_J_per_K_mol_atoms": {"50 K": 1.5, "100 K": 5.1, "200 K": 12.1, "298 K": 17.8, "600 K": 31.1, "1000 K": 42.6}, "isochoric_heat_capacity_J_per_K_mol_atoms": {"50 K": 3.2, "100 K": 7.4, "200 K": 12.8, "298 K": 16.2, "600 K": 21.3, "1000 K": 23.4}, "isochoric_specific_heat_at_298_K_J_per_g_K": 0.685, "mean_on_site_force_constant_N_per_m": {"K": 26, "Cr": 373, "S": 1227, "O": 377}, "rms_displacement_along_one_axis_at_298_K_Å": {"K": 0.15, "Cr": 0.078, "S": 0.081, "O": 0.11}, "rms_displacement_along_one_axis_at_0_K_Å": {"K": 0.068, "Cr": 0.039, "S": 0.041, "O": 0.062}, "rms_displacement_by_axis_at_298_K_Å": {"K": {"c": 0.168, "perpendicular to c": 0.14}, "Cr": {"c": 0.095, "perpendicular to c": 0.069}, "S": {"c": 0.092, "perpendicular to c": 0.075}, "O": {"c": 0.124, "perpendicular to c": 0.102}}}, "measured": ["Measured on KCr(SO4)2 (trigonal): standard entropy 240 J/(mol K), or 20 J/(K·mol of atoms).", "Measured on KCr(SO4)2 (trigonal): standard entropy 20 J/(K·mol of atoms).", "Measured on KCr(SO4)2 (trigonal): standard entropy 240 J/(mol K)."], "ground_state": {"method": "r²SCAN+U", "program": "dft", "energy_above_hull_meV_per_atom": 0, "magnetic_order": "ferromagnetic", "kind_of_order_is_decided_in_this_method": false}, "notes_on_the_results": {"notes": ["The optical frequencies at Γ are without the shift of the longitudinal modes, which takes none above the highest.", "The zone's boundary is listed only where a wave doubles the cell. The softest mode there has 53% of its kinetic energy on O, 25% on S and 23% on Cr, and moves the atoms mostly perpendicular to c.", "The forces are those of its calculated ferromagnetic order at 0 K.", "The remaining notes are on the crystal's structure and ground state.", "The magnetic order is undecided, since the lowest states are too close to rank with confidence."]}, "run_times": {"this_property": ["r²SCAN+U single point (12 atoms, 144 k-points, spin-polarised): 18 s on 4 vCPUs (AMD EPYC).", "r²SCAN+U single point, 59 runs (spin-polarised): from 10 s (12 atoms, 144 k-points) to 32 s (24 atoms, 72 k-points) on 16 vCPUs (AMD EPYC), summing to 22 min.", "PBEsol+U single point, 2 runs (12 atoms, spin-polarised): 8 s (75 k-points) and 15 s (288 k-points) on 4 vCPUs (AMD EPYC).", "PBEsol+U relaxation (12 atoms, 75 k-points, spin-polarised, 6 steps): 15 s on 4 vCPUs (AMD EPYC).", "PBEsol+U single point with band energies, 2 runs (12 atoms, 288 k-points, spin-polarised): 10 s (bands at 98 k-points) and 11 s (bands at 62 k-points) on 16 vCPUs (AMD EPYC).", "PBEsol+U DFPT permittivity and Born charges with their ground state (12 atoms, 150 k-points, further k-points of its own for the field's response, spin-polarised): 20 s on 16 vCPUs (AMD EPYC).", "phonopy, phonon spectrum and thermal properties from given force constants (12 atoms): 6 s on 4 vCPUs (AMD EPYC).", "phonopy, phonon density of states from given force constants (12 atoms): 4 s on 4 vCPUs (AMD EPYC).", "phonopy, phonon dispersion from given force constants (12 atoms): 2 s on 4 vCPUs (AMD EPYC).", "Together these used 6.2 vCPU-hours."]}}